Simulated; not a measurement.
{"material": "amorphous SiO₂/largely crystalline HfO₂ with an oxide layer of 75% Ac and 25% Gd", "family": "dipole layers between amorphous silica and largely crystalline hafnia", "design": {"dopant": "Gd", "codopant": "Ac", "share": 75}, "added_cations_1e14_per_cm2": {"Ac": 5.44, "Gd": 1.81}, "method": "Learned potentials made this structure. NEP89 quenched the two films, and PET-MAD relaxed them, and then, with every mass set to 25 u, melted the middle of the stack at 5000 K, held it at 3200 K for 4.5 ps, cooled it to 1400 K in 9 ps and then to 100 K, and relaxed it. r²SCAN in VASP at 420 eV (PAW, Γ point, dipole correction) then relaxed it for up to 12 steps, towards 0.12 eV/Å. Atoms tagged 0 stayed where the potentials put them, and those tagged 2 moved as one body. A threshold shift is the vacuum step of a blank, which is the same stack with a layer of HfO₂, less this stack's. The learned potential is poor for open 4f shells, so it melted Y in place of Gd, and only the DFT relaxation tells the two apart. There Gd is trivalent, with its 4f electrons held in the core, so their levels are left out of the gap. Our DFT code has no PAW file of Eu, Gd or Yb with 4f in the core, so VASP calculated these cells. The undoped ones are our DFT code's.", "check_against_measurements": "This method missed its check: for six elements, differences between mean shifts were 0.32 V off, where 0.25 was allowed and predicting no change gives 0.44. That supports a large change's direction, and not its size. The other quantities are unchecked. No measured shift was compared for Ac. Measured with Gd alone, in other stacks: about −0.35 V from a cap of unknown dose, though +0.11 V without the gate's silicon overlayer (Caraveo-Frescas et al., Applied Physics Letters, 2012).", "limits": "There is no silicon channel, gate metal or fixed charge, and the layer was put at the interface by hand. The potentials have no explicit long-range electrostatics. PET-MAD's energies favour large dipoles more than r²SCAN's do, so it probably exaggerates differences between layers. The slab's free faces can set its gap. The melt's height is fixed by an assumed volume for each oxide, which the added thickness mostly repeats.", "note": "This is one small glass. Its step scatters from glass to glass by 0.6 to 1.2 V, depending on the layer, so only the mean of many is a prediction. A state's shares are of its weight inside VASP's PAW spheres, and another division would give other shares.", "zero_of_the_shifts": "The blank only adds HfO₂ to HfO₂, which should shift nothing, yet its vacuum step lies 0.26 ± 0.05 V from that of the stack with no layer, for an unknown cause. So the zero of these shifts is unsure by about that much, and those from the blank were mostly more negative than the measured ones.", "threshold_shift_of_all_cells_V": {"mean": -0.62, "standard_error": 0.065, "cells": 128, "mean_from_the_stack_with_no_layer": -0.355}, "r2SCAN": {"vacuum_step_hafnia_less_silica_eV": -1.046, "slab_gap_eV": 3.973, "highest_filled_state_shares": {"Si": 0.0, "O": 0.95, "Hf": 0.01, "Ac": 0.03, "Gd": 0.0}, "lowest_empty_state_shares": {"Si": 0.0, "O": 0.14, "Hf": 0.86, "Ac": 0.0, "Gd": 0.0}, "threshold_shift_V": -0.434, "largest_force_left_eV_per_angstrom": 0.711, "dopants": {"Ac": {"effective_coordination_number": 5.04, "oxygen_bond_angstrom": 2.489, "share_of_its_oxygens_on_Si": 0.69, "share_of_its_oxygens_on_Hf": 0.38}, "Gd": {"effective_coordination_number": 5.46, "oxygen_bond_angstrom": 2.283, "share_of_its_oxygens_on_Si": 0.83, "share_of_its_oxygens_on_Hf": 0.17}}, "Si_O_Si_bridges": 37, "oxygens_on_one_Si": 22, "O_O_bonds": 0}, "structure_from_the_learned_potentials": {"cell_angstrom": [10.5, 10.5, 30.0], "elements": "Si O Si O O O O O O Si O O Si O O O Si O O O Si O O O Si O O O O O Si O Si Si Si Si Si Si O O O O O Si Si O O O Si O O Si O Si Si O O Si O Si O O O O Si O O O O O Si O O Hf O O O O O O O O Hf Hf O Hf O O Hf O O O O O O O O O Hf Hf Hf Hf Hf Hf Hf O Hf O O O O O Hf Hf Hf Hf O O O Hf O O O Hf O O O Hf O O O O O Hf Hf O O O O Hf O Hf O O O Ac Ac O O Ac O O O Ac Ac O O Gd O Ac Gd O O O", "tags": "00101001100001000111111100000101000011100011011011010110011001000110111021122122111211212121211222121211122111121121221122221122221212211212122111111111111111111111", "positions_angstrom": [[4.132, 8.754, 5.989], [2.688, 8.373, 5.288], [1.402, 3.41, 13.399], [7.721, 10.191, 6.351], [8.254, 6.657, 18.938], [3.812, 10.216, 6.597], [1.936, 1.716, 6.108], [1.636, 2.647, 10.38], [3.269, 6.304, 12.21], [5.612, 3.394, 6.701], [0.353, 2.418, 8.198], [10.269, 0.332, 6.704], [8.254, 7.881, 8.525], [9.226, 2.874, 10.36], [8.756, 3.938, 7.96], [3.432, 5.638, 8.408], [9.342, 2.672, 8.791], [2.948, 0.544, 11.005], [5.613, 8.075, 14.591], [6.678, 2.017, 10.428], [5.532, 8.713, 13.085], [6.093, 4.522, 10.754], [7.748, 3.27, 12.445], [1.447, 6.113, 9.921], [0.407, 1.832, 6.659], [3.043, 1.366, 8.377], [9.001, 9.326, 8.508], [4.945, 4.82, 6.278], [0.233, 7.231, 5.609], [3.257, 7.935, 10.082], [9.237, 6.753, 6.048], [5.968, 4.73, 13.511], [8.638, 3.799, 6.333], [2.546, 6.866, 9.033], [3.883, 5.871, 6.853], [1.753, 7.31, 6.135], [2.966, 7.775, 11.717], [6.971, 8.067, 15.636], [4.172, 2.804, 10.332], [9.83, 2.774, 5.832], [2.514, 5.866, 5.957], [5.71, 3.415, 8.306], [0.673, 1.978, 13.124], [0.784, 4.859, 15.853], [7.04, 8.724, 6.132], [5.551, 9.78, 19.073], [2.946, 3.295, 12.942], [8.46, 1.379, 8.313], [5.693, 3.198, 9.89], [8.639, 0.807, 11.83], [4.424, 7.41, 6.878], [7.771, 7.449, 11.579], [5.634, 8.903, 5.327], [6.849, 4.654, 12.212], [8.078, 2.183, 11.283], [9.16, 6.843, 7.671], [8.917, 5.226, 5.62], [2.878, 1.776, 9.94], [7.954, 7.375, 9.99], [3.354, 1.25, 6.809], [6.888, 8.104, 7.653], [7.729, 9.478, 15.643], [7.098, 3.296, 6.036], [4.581, 2.198, 6.297], [8.854, 0.055, 7.463], [9.768, 4.943, 15.281], [6.071, 10.239, 13.17], [1.863, 7.658, 7.755], [6.252, 7.846, 11.939], [7.967, 5.885, 12.107], [5.007, 0.247, 17.766], [8.114, 7.74, 5.385], [9.2, 1.463, 24.658], [4.023, 3.127, 20.609], [8.029, 5.033, 21.064], [6.391, 1.46, 24.708], [9.201, 4.965, 24.656], [5.844, 7.082, 19.841], [1.461, 3.212, 22.897], [3.957, 8.461, 24.659], [6.273, 4.872, 17.342], [0.786, 1.197, 17.023], [1.517, 4.986, 19.231], [10.496, 10.21, 24.285], [1.494, 6.228, 15.31], [1.647, 1.465, 18.779], [3.952, 1.468, 24.654], [5.21, 4.69, 20.248], [7.829, 1.462, 23.185], [5.35, 1.631, 20.713], [3.992, 6.711, 22.699], [3.628, 0.669, 18.642], [9.207, 8.464, 24.659], [2.736, 3.257, 19.046], [1.341, 3.455, 15.051], [3.948, 4.965, 24.66], [6.39, 4.961, 24.709], [3.986, 3.219, 22.699], [6.855, 5.151, 19.149], [5.246, 6.712, 24.285], [7.106, 8.38, 18.944], [2.58, 4.963, 23.183], [9.196, 3.285, 20.586], [9.496, 6.664, 20.567], [4.128, 6.53, 20.59], [6.712, 3.212, 22.896], [10.498, 6.712, 24.28], [8.556, 9.844, 18.819], [0.064, 4.868, 20.648], [2.895, 6.55, 19.038], [0.07, 2.501, 19.383], [9.238, 3.211, 22.702], [0.607, 1.118, 15.047], [1.596, 8.324, 19.346], [7.828, 4.962, 23.185], [4.264, 0.033, 20.6], [9.24, 10.21, 22.701], [1.142, 4.963, 24.706], [0.81, 10.338, 19.644], [9.496, 10.032, 20.624], [1.141, 1.461, 24.712], [6.398, 8.464, 24.71], [6.715, 10.211, 22.893], [5.241, 3.212, 24.283], [8.529, 1.376, 20.983], [0.398, 6.75, 19.03], [6.716, 6.713, 22.898], [5.248, 10.21, 24.283], [1.465, 10.212, 22.897], [3.991, 10.209, 22.702], [1.892, 8.872, 17.526], [9.241, 6.714, 22.699], [0.93, 4.526, 17.396], [2.584, 8.463, 23.185], [2.577, 1.463, 23.186], [8.063, 8.478, 20.977], [2.748, 1.386, 21.015], [1.467, 6.714, 22.891], [6.458, 7.812, 17.135], [10.492, 3.211, 24.285], [3.183, 8.521, 20.809], [7.833, 8.462, 23.186], [1.148, 8.461, 24.708], [0.147, 8.337, 20.931], [2.45, 0.308, 14.543], [4.034, 1.181, 13.078], [2.982, 8.526, 15.618], [0.758, 4.668, 12.636], [7.901, 6.898, 15.009], [10.295, 6.746, 13.553], [8.847, 8.395, 12.293], [1.488, 8.316, 12.172], [2.798, 4.932, 21.083], [0.481, 10.444, 11.656], [7.388, 4.598, 15.43], [10.374, 10.039, 14.015], [9.056, 1.624, 15.279], [8.228, 0.08, 13.94], [8.031, 3.488, 18.951], [8.462, 1.433, 17.65], [2.445, 4.63, 11.067], [3.958, 8.823, 12.642], [4.553, 9.961, 16.468], [6.124, 1.349, 17.474]]}, "structure_after_r2SCAN": {"cell_angstrom": [10.5, 10.5, 30.0], "elements": "Si O Si O O O O O O Si O O Si O O O Si O O O Si O O O Si O O O O O Si O Si Si Si Si Si Si O O O O O Si Si O O O Si O O Si O Si Si O O Si O Si O O O O Si O O O O O Si O O Hf O O O O O O O O Hf Hf O Hf O O Hf O O O O O O O O O Hf Hf Hf Hf Hf Hf Hf O Hf O O O O O Hf Hf Hf Hf O O O Hf O O O Hf O O O Hf O O O O O Hf Hf O O O O Hf O Hf O O O Ac Ac O O Ac O O O Ac Ac O O Gd O Ac Gd O O O", "tags": "00101001100001000111111100000101000011100011011011010110011001000110111021122122111211212121211222121211122111121121221122221122221212211212122111111111111111111111", "positions_angstrom": [[4.132, 8.754, 5.989], [2.688, 8.373, 5.288], [1.377, 3.17, 13.391], [7.721, 10.191, 6.351], [8.011, 5.938, 19.045], [3.812, 10.216, 6.597], [1.936, 1.716, 6.108], [1.63, 2.506, 10.391], [3.37, 6.178, 12.146], [5.612, 3.394, 6.701], [0.353, 2.418, 8.198], [10.269, 0.332, 6.704], [8.254, 7.881, 8.525], [9.226, 2.831, 10.364], [8.756, 3.938, 7.96], [3.432, 5.638, 8.408], [9.342, 2.672, 8.791], [2.995, 0.408, 10.961], [5.572, 7.888, 14.628], [6.71, 1.969, 10.411], [5.52, 8.559, 13.126], [6.115, 4.466, 10.799], [7.754, 3.21, 12.456], [1.45, 6.103, 9.919], [0.407, 1.832, 6.659], [3.043, 1.366, 8.377], [9.001, 9.326, 8.508], [4.945, 4.82, 6.278], [0.233, 7.231, 5.609], [3.285, 7.905, 10.08], [9.237, 6.753, 6.048], [6.071, 4.787, 13.566], [8.638, 3.799, 6.333], [2.546, 6.866, 9.033], [3.883, 5.871, 6.853], [1.753, 7.31, 6.135], [3.008, 7.657, 11.713], [6.9, 8.128, 15.672], [4.188, 2.745, 10.331], [9.83, 2.774, 5.832], [2.514, 5.866, 5.957], [5.71, 3.415, 8.306], [0.824, 1.657, 13.098], [0.644, 4.569, 15.873], [7.04, 8.724, 6.132], [5.366, 9.076, 19.294], [2.946, 3.173, 13.003], [8.46, 1.379, 8.313], [5.713, 3.16, 9.906], [8.653, 0.742, 11.875], [4.424, 7.41, 6.878], [7.806, 7.371, 11.556], [5.634, 8.903, 5.327], [6.908, 4.611, 12.252], [8.094, 2.118, 11.31], [9.16, 6.843, 7.671], [8.917, 5.226, 5.62], [2.912, 1.686, 9.964], [7.908, 7.323, 9.955], [3.354, 1.25, 6.809], [6.888, 8.104, 7.653], [7.331, 9.659, 15.849], [7.098, 3.296, 6.036], [4.581, 2.198, 6.297], [8.854, 0.055, 7.463], [9.623, 4.82, 15.357], [6.078, 10.071, 13.229], [1.863, 7.658, 7.755], [6.296, 7.721, 11.992], [8.054, 5.82, 12.077], [4.823, -0.422, 18.005], [8.114, 7.74, 5.385], [9.005, 0.721, 24.756], [3.751, 2.396, 20.714], [7.819, 4.307, 21.19], [6.196, 0.718, 24.806], [9.006, 4.223, 24.754], [5.582, 6.365, 19.845], [1.266, 2.47, 22.995], [3.762, 7.719, 24.757], [6.114, 4.334, 17.46], [0.728, 0.568, 17.041], [1.302, 4.307, 19.286], [10.3, 9.468, 24.383], [1.444, 5.899, 15.358], [1.408, 0.71, 18.85], [3.756, 0.726, 24.752], [4.947, 3.955, 20.342], [7.634, 0.72, 23.283], [5.084, 0.921, 20.906], [3.798, 5.969, 22.797], [3.407, -0.042, 18.83], [9.012, 7.721, 24.757], [2.417, 2.524, 19.171], [1.156, 3.174, 15.033], [3.754, 4.223, 24.758], [6.195, 4.219, 24.808], [3.791, 2.476, 22.797], [6.609, 4.415, 19.296], [5.05, 5.97, 24.383], [6.923, 7.693, 19.076], [2.385, 4.221, 23.281], [8.964, 2.524, 20.665], [9.275, 5.923, 20.659], [3.911, 5.794, 20.688], [6.516, 2.47, 22.994], [10.303, 5.97, 24.379], [8.315, 9.184, 18.921], [-0.174, 4.107, 20.662], [2.66, 5.836, 19.178], [-0.238, 1.661, 19.438], [9.042, 2.469, 22.8], [0.61, 0.848, 15.075], [1.372, 7.62, 19.476], [7.633, 4.22, 23.283], [4.041, -0.686, 20.75], [9.045, 9.468, 22.799], [0.947, 4.22, 24.804], [0.59, 9.609, 19.786], [9.258, 9.337, 20.697], [0.946, 0.719, 24.81], [6.203, 7.721, 24.809], [6.52, 9.469, 22.991], [5.046, 2.47, 24.381], [8.281, 0.645, 21.157], [0.167, 6.058, 19.16], [6.521, 5.971, 22.996], [5.053, 9.468, 24.381], [1.27, 9.47, 22.995], [3.796, 9.467, 22.8], [1.736, 8.24, 17.708], [9.046, 5.971, 22.797], [0.801, 4.095, 17.391], [2.389, 7.721, 23.283], [2.382, 0.72, 23.284], [7.819, 7.756, 21.062], [2.512, 0.669, 21.158], [1.272, 5.972, 22.989], [6.636, 7.359, 17.056], [10.296, 2.469, 24.383], [2.954, 7.788, 20.948], [7.638, 7.72, 23.284], [0.953, 7.718, 24.806], [-0.122, 7.621, 21.036], [2.541, 0.123, 14.742], [3.986, 1.001, 13.16], [2.719, 8.241, 15.648], [0.718, 4.44, 12.643], [8.085, 7.334, 14.866], [10.29, 6.621, 13.566], [8.93, 8.344, 12.163], [1.522, 8.136, 12.185], [2.568, 4.203, 21.194], [0.501, 10.253, 11.569], [7.251, 5.013, 15.642], [10.525, 9.691, 14.078], [9.111, 1.227, 15.226], [8.342, -0.348, 13.884], [7.784, 2.773, 19.094], [8.217, 0.837, 17.565], [2.41, 4.518, 11.07], [3.966, 8.697, 12.652], [4.478, 9.176, 16.756], [5.844, 0.757, 17.78]]}, "run_times": ["melt and quench of 2 cells with the learned potential PET-MAD, 64 runs (164 atoms): 2,941 to 5,178 s each on 4 vCPUs (AMD EPYC, Intel Xeon).", "r²SCAN relaxation in VASP, 128 runs (164 atoms): 1,108 to 4,688 s each on 16 vCPUs (AMD EPYC, Intel Xeon).", "HSE06 single point in VASP, 4 runs (164 atoms): 1,620 to 2,258 s each on 16 vCPUs (AMD EPYC, Intel Xeon)."]}